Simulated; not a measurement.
{"formula": "TaFe3", "space_group": "Fm-3m", "property": "orbital make-up of the electronic states", "method": {"name": "r²SCAN, with Löwdin's projections of the states", "program": "our DFT code", "known_error": "In our tests on 61 crystals, our DFT code and VASP agreed within 0.05 eV on a centre and 1 point on a share nine times in ten, but another choice of orbitals often changes a share by 10 to 60% of itself, and typically moves a centre by 0.1 eV, or by 0.3 for an early metal's d and 0.7 for a metal's p."}, "notes": ["Our DFT code projects the states on free atoms' orbitals, made orthogonal by Löwdin's method, and our own script averages over energy, so counts and shares are approximate.", "A shell's centre is the mean energy of the middle 80% of its filled states, over all its element's atoms, and its marks are the means around their 10% and 90% points. Its count includes its share of the bonds, so a formally empty shell has one too.", "Energies are from the Fermi level, and states are counted down to −12 eV, or −17 for Ta 5d. A shell may have gaps between its marks, so its centre is a mean and needn't be a level. Weight in a distant band can pull a mark far out, and the centre too.", "Densities of states are of both spins, and are converged to about 5%, except beside narrow peaks and in dips. Those at the Fermi level are averaged over about 0.1 eV, so beside a steep edge they take in its tail.", "The rest of the states lies in shells that aren't named, such as most elements' outer s, or in no orbital, as between the atoms. Most metals' empty p shells aren't projected on, so their neighbours' counts and shares take in part of that weight.", "These states are calculated without spin–orbit coupling, which would split Ta 5d.", "The remaining notes are on the crystal's structure and ground state.", "r²SCAN puts the magnetic metals Cr, Fe and Co too low in energy beside many of their compounds, so one that has been made can seem unstable, most of all where that element is among its competing phases.", "r²SCAN can give a metal moments that are too large, or that the real one lacks, and can choose the wrong order."], "caution": "The crystal's structure or ground state is in some doubt; see the notes after the results.", "values": {"filled_shells": {"Ta 5d": {"electrons_per_atom": 4.1, "centre_eV": -2.87, "lower_mark_eV": -4.9, "upper_mark_eV": -0.9}, "Fe 3d": {"electrons_per_atom": 6.8, "centre_eV": -2.43, "lower_mark_eV": -4.3, "upper_mark_eV": -0.8}}, "states_at_the_fermi_level_per_eV_per_atom": 0.58, "mean_states_per_eV_per_atom_in_ranges_from_the_fermi_level": {"−1.5 to 0 eV": 1.1, "−0.3 to 0 eV": 0.65, "0 to 0.3 eV": 0.62, "0 to 1.5 eV": 0.67}, "shares_at_the_fermi_level_percent": {"Fe 3d": 53, "Ta 5d": 25, "the rest": 23}, "states_at_the_fermi_level_per_eV_per_atom_of_its_element": {"Ta 5d": 0.58, "Fe 3d": 0.41}}, "structure": {"cell": {"a": 5.915}, "sites": [["Ta", "4a", 0, 0, 0], ["Fe", "4b", 0.5, 0.5, 0.5], ["Fe", "8c", 0.25, 0.25, 0.25]], "relaxed_in": "r²SCAN", "starting_structure": "a calculated one from the Open Quantum Materials Database"}, "ground_state": {"method": "r²SCAN", "program": "our DFT code", "energy_above_hull_meV_per_atom": 48, "magnetic_order": "ferrimagnetic"}, "notes_on_the_results": {"notes": ["Within 1.5 eV of the Fermi level the density of states, per eV and atom and averaged over about 0.1 eV, is highest (2.04) at the lower end of that range. Within 1.5 eV of the Fermi level it is lowest (0.45) at +0.50 eV.", "The remaining notes are on the crystal's structure and ground state.", "Another structure of this formula, one built by analogy with a form of Ta₃MnFe₈, in space group R3m, lies 47 meV per atom below the crystal."]}, "run_times": {"this_property": ["Our DFT code, r²SCAN single point with density of states (4 atoms, 10×10×10 k-mesh, 19×19×19 k-mesh for the density of states, spin-polarised): 17 s on 4 vCPUs (AMD EPYC)."]}}